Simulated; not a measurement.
{"formula": "Ca3SnSe4", "space_group": "P4/mmm", "property": "lattice thermal conductivity", "of": {"temperature_K": 600}, "method": {"name": "the phonons' Boltzmann equation with three-phonon, four-phonon and isotope scattering, and wave-like tunnelling between branches, on forces from r²SCAN+rVV10", "program": "The DFT code, phono3py 4.13 and FourPhonon 1.3, with our own scripts for the force constants", "known_error": "In our test of r²SCAN near 300 K on 7 crystals with such strongly damped phonons, it was typically a factor of 1.4 from the measured value, and mostly too low."}, "notes": ["The crystal is taken as perfectly ordered, and any mixing of its elements on one kind of site, as in a solid solution, would usually lower the conductivity, and greatly if their masses differ widely.", "The conductivity is a mean over directions, for the perfect lattice as it is at 0 K, whether or not that survives to this temperature.", "The force constants were fitted to the forces in 90 randomly displaced supercells, with Born charges found by perturbation theory with r²SCAN.", "The strongest bonds set the cubic forces' share, which says little of a loosely held atom.", "The carriers' medians are weighted by the heat that each mode carries, and that of the free path needn't be the product of the other two. These medians follow whichever modes still carry the heat, so more scattering can raise them.", "Branches are counted from the lowest at each wavevector.", "The phonons' mesh has 1,445 wavevectors, and a listed mode's share of the heat is that of all its equivalent wavevectors together. The modes nearest Γ also stand for the longer waves that the mesh misses, so their shares, and those of the lowest frequencies, depend on the mesh. The four-phonon rates are sampled at random, so the lifetime and share of a mode that is scattered mostly that way can be far off.", "Tunnelling between branches is in the conductivity, and is left out of the shares of the heat and of the medians.", "An element's sites are numbered in the order in which the structure lists them.", "Wavevectors q are in the reciprocal axes of the conventional cell.", "The values leave out spin–orbit coupling."], "caution": "Some of these results are doubtful; see the notes after them.", "structure": {"cell": {"a": 4.193, "c": 11.908}, "sites": [["Ca", "1a", 0, 0, 0], ["Ca", "2h", 0.5, 0.5, 0.2494], ["Sn", "1b", 0, 0, 0.5], ["Se", "1c", 0.5, 0.5, 0], ["Se", "1d", 0.5, 0.5, 0.5], ["Se", "2g", 0, 0, 0.2478]], "relaxed_in": "r²SCAN+rVV10", "starting_structure": "a calculated one, made by putting other elements into a structure from the Materials Project or the Crystallography Open Database and relaxing it with the learned potential PET-OMat"}, "values": {"isochoric_heat_capacity_MJ_per_m3_K": 1.57}, "ground_state": {"method": "r²SCAN+rVV10", "program": "dft", "energy_above_hull_meV_per_atom": 22, "magnetic_order": "none"}, "notes_on_the_results": {"notes": ["The conductivity would be 51% higher without four-phonon scattering, and 4% lower in the relaxation-time approximation.", "Our own correction for the longest sound waves, which phono3py's mesh samples poorly, gives 5% of the conductivity.", "The grains' walls are taken to scatter every phonon. The conductivity in grains includes 0.28 W/(m K) of tunnelling, which was calculated again with the walls' scattering added to the modes' widths. The values by axis within one grain include tunnelling.", "Tunnelling isn't calculated again for the mean values without four-phonon scattering and with one isotope of each element, but is held at 0.28 W/(m K).", "By the fitted force constants, the lowest optical mode at Γ is 45 cm⁻¹, moving the atoms mostly perpendicular to c, with 94% of its kinetic energy on Se (81% on Se2); and the lowest mode of the waves that double the cell, at Z, is 29 cm⁻¹, moving the atoms mostly perpendicular to c, with 67% of its kinetic energy on Se (39% on Se3 and 28% on Se1) and 33% on Ca (19% on Ca2 and 14% on Ca1). Under 40 cm⁻¹ the fit can be off by tens of cm⁻¹, and can hide a weak instability. A mode can be low because its atoms are heavy, so these shares needn't show which atom is held most loosely. But a separate calculation by frozen waves gave 29 cm⁻¹ for the lowest optical mode at Γ and 8 cm⁻¹ for the lowest mode of the waves that double the cell. So at least one of the two calculations is off there, and the conductivity may be too.", "At 600 K its phonons are strongly damped. Heat then also shifts their frequencies, which is left out, and can change the value by a third or more.", "In its harmonic spectrum, by frozen waves, a mode at Γ or on the zone's boundary is too soft, beside the calculation's noise, to be sure of its frequency or that it's real.", "The remaining notes are on the crystal's structure and ground state.", "In r²SCAN+rVV10, a gap as narrow as this crystal's is often half the real one, or less."]}, "run_times": {"this_property": ["Drawing of randomly displaced supercells: 1 s on 4 vCPUs (AMD EPYC).", "r²SCAN+rVV10 single point, 94 runs: from 21 s (24 atoms, 24 k-points) to 7.3 min (40 atoms, 24 k-points) on 4 vCPUs, summing to 1.8 h.", "r²SCAN DFPT permittivity and Born charges with their ground state (8 atoms, 196 k-points, 1,280-point k-mesh for the density and further k-points of its own for the field's response): 5.0 min on 4 vCPUs (AMD EPYC 9R45).", "phono3py and FourPhonon, phonon Boltzmann transport with three-phonon scattering and randomly sampled four-phonon processes, after a fit of force constants to given forces (8 atoms, 1,445 three-phonon q-points): 4.7 min on 16 vCPUs (AMD EPYC).", "Together these used 8.7 vCPU-hours."]}}